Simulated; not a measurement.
{"property": "formation energy and charge levels of a defect in a 2D semiconductor or insulator", "host": "monolayer InSe (GaSe type)", "formula": "InSe", "defect": "Zn on a site of In", "symbol": "Zn_In", "series": ["Atoms on a site of In, in monolayer InSe, with what is put in changing", "Monolayers with Zn on the site of a cation, with the host changing"], "method": "Plane-wave PAW DFT in our DFT code, on a free-standing monolayer that repeats only in its plane, with no symmetry and no vibrations. r²SCAN+rVV10 made 59 rough relaxations in a cell of 36 sites at one k-point, from different sites, remade bonds, random moves and net spins, and from the lowest neutral shapes among 120 relaxations in the learned potential PET-MAD and in another. r²SCAN+rVV10 relaxed the lowest few at each charge in the main cell of 144 sites at Γ, and HSE06, which has no dispersion here, relaxed the lowest few of those, and each charge's shape at the next. r²SCAN+rVV10 also tried HSE06's lowest. rev-vdW-DF2 relaxed only r²SCAN+rVV10's lowest, or failing that HSE06's. Each of these three functionals has its own lattice, which is held. Forces were brought under 0.025 eV/Å. The charges from −2 to +2 were tried. The screened hybrid is a single point on HSE06's structure. It is r²SCAN with a share of exact exchange that follows the sheet's calculated screening, from 14% at short range to 100% at long range. Spin–orbit coupling is only in the values that name it, which are single points with any moment along the normal. Each listed charge's lowest state in the main cell was tested by our DFT code's search for lower electronic states. A charged cell is corrected to a lone defect by our own form of the dielectric-slab correction (after Komsa and others, Phys. Rev. X 4, 031044), with r²SCAN+rVV10's static polarisabilities and the far atoms' potentials.", "lab_check_and_known_error": "This kind missed its lab check for levels, sites and ionisation energies, and passed it for the type of doping. The levels were measured by tunnelling in Mo and W dichalcogenides on substrates, while these sheets are free, and are themselves uncertain by 0.1 to 0.35 eV. With spin–orbit shifts added, HSE06's one-electron levels missed 21 measured depths by 0.30 eV on average (14% of the gap, against a mark of 10%), mostly by being shallower, and ordered 87% of clearly different pairs rightly. Its charge transition levels missed 12 by 0.29 eV (15%), the screened hybrid's by 0.27 (14%), and both ordered only 55% rightly. HSE06 had the measured type of doping in 24 of 26 cases, and the site, shape or spin in 10 of 14, some of them measured on thicker crystals, and two hosts' ionisation energies missed by 3% on average. Before doubtful measurements were set aside those were 25 of 29, 10 of 15 and, for three hosts, 6%. No formation energy was checked against a measurement. In r²SCAN+rVV10, and mostly in Mo and W dichalcogenides, a cell about twice as large moved formation energies and levels by 0.02 eV on average (under 1% of the mean energy or gap), though a shallow carrier's can move by 0.2. In that functional VASP repeated 49 formation energies to 0.02 eV on average (0.7% of their mean size), and 99 levels to under 0.01 eV (0.3% of the gap). In 59 cases from across this kind, a search with three times the starts found an HSE06 state that was over 0.1 eV lower (4% of a typical gap) at 10 of 195 charges, by up to 0.85 eV, though at none in a Mo or W dichalcogenide.", "definitions": "A defect counts as named while its guests stay near their sites and no other atom leaves its own by most of a bond. Other defects of the same atoms, such as swaps, weren't searched in full. Charge transition levels are thermodynamic, between the lowest shapes and spins found at each charge, and include the weakly screened energy of charging a sheet in vacuum. Of the band gaps, only the screened hybrid's and G₀W₀'s have that energy too, so a level just beyond another method's edge (a negative depth) can be inside a free sheet's gap. The screened hybrid's depths can be a few tenths of an eV too large, as its gap is mostly wider than G₀W₀'s and lacks spin–orbit coupling. A substrate or a dielectric would narrow the gap, and make donors and acceptors shallower. A carrier spreads over the cell if its mean weight on the outer half of the atoms is over 60% of that on all. A charge that is only such a carrier isn't counted, and a method that doesn't hold a charge has no value for its levels. A defect that is positive at mid-gap acts as a donor, and one that is negative as an acceptor, while a neutral one may still be a deep trap. There two charges are given where a level lies within 0.1 eV, and a neutral defect's spread carrier counts as given up. The screening length is 2π times the in-plane polarisability. One-electron levels are Kohn–Sham eigenvalues above that method's valence band, aligned by the far atoms with no charge correction. They're among the ten bands on either side of the last filled one, less those that spread over the cell. Without spin or spin–orbit coupling each holds two electrons. HSE06's solid reservoirs have r²SCAN+rVV10's cells, which are scaled to its own minimum unless they hold layers, chains or molecules. In a limit that is rich in one of the host's elements, the monolayer sets the other's, and no further compound is considered. A method in which the monolayer is unstable against its elements has no such limits. Heights count from the bent sheet, and nearest atoms are in Å from the defect's middle, with z along the normal. Moments are Hirshfeld's. A small v is a vacancy.", "notes": ["At the charge +2, r²SCAN+rVV10 didn't hold a further hole at the defect.", "At the charge -2, r²SCAN+rVV10 didn't hold a further electron at the defect."], "host_values": {"lattice_constants_Å": {"HSE06": [4.039], "r²SCAN+rVV10": [4.007], "rev-vdW-DF2": [4.049]}, "bonds_in_HSE06_Å": {"In–Se": [2.65], "In–In": [2.8]}, "band_gap_eV": {"HSE06": 2.27, "screened hybrid": 3.18, "r²SCAN+rVV10": 2.07, "rev-vdW-DF2": 1.46, "r²SCAN+rVV10 with spin–orbit coupling": 2.05, "G₀W₀ from r²SCAN, on HSE06's structure": 3.02}, "valence_band_from_the_vacuum_eV": {"HSE06": -6.43, "screened hybrid": -6.95, "r²SCAN+rVV10": -6.27, "rev-vdW-DF2": -6.16, "r²SCAN+rVV10 with spin–orbit coupling": -6.24}, "static_screening_length_in_r²SCAN+rVV10_Å": 40.1, "carriers_trapped_by_the_perfect_sheet": {"about": "In the same cells and methods, the sheet with no defect was searched for a pair of holes or of electrons that traps itself, from joined atoms and broken bonds, and in HSE06 for a single carrier, from a few distortions. A positive depth means that they are lower trapped than in the band, and a negative one that the state is metastable. No barrier to trapping was calculated, and none of this was checked against a measurement.", "states": [{"carriers": "a hole", "structure_in_HSE06": "No bond is made or broken. The largest moment is 0.09 μB, on Se.", "transition": "(+1/0)", "above_the_valence_band_eV": {"HSE06": -0.24, "screened hybrid": 0.2}}, {"carriers": "two holes", "structure_in_HSE06": "One In lies 1.09 Å outwards from a site of In, with 3 Se at 2.52 Å. One In lies 1.09 Å outwards from a site of In, with 3 Se at 2.52 Å. Those two sites are 2.80 Å apart, one above the other.", "transition": "(+2/0)", "above_the_valence_band_eV": {"HSE06": -0.41, "screened hybrid": -0.05, "r²SCAN+rVV10": -0.74}}]}, "formation_energy_eV_per_formula_unit": {"HSE06": -1.29, "r²SCAN+rVV10": -1.2, "rev-vdW-DF2": -0.89}}, "formation_energy_when_neutral_eV": {"from hcp Zn and solid In (I4/mmm)": {"HSE06": 0.84, "r²SCAN+rVV10": 0.93, "rev-vdW-DF2": 0.72}, "on the two limits": "They are lower bounds, since a guest's own compounds with the host's elements may form first, which can raise them by several eV.", "In-rich, with Zn from hcp Zn": {"HSE06": 0.84, "r²SCAN+rVV10": 0.93, "rev-vdW-DF2": 0.72}, "Se-rich, with Zn from hcp Zn": {"HSE06": -0.45, "r²SCAN+rVV10": -0.27, "rev-vdW-DF2": -0.17}}, "charge_with_the_Fermi_level_at_mid_gap": {"HSE06": "0 or -1", "screened hybrid": "0 or -1", "r²SCAN+rVV10": "-1", "rev-vdW-DF2": "0 or -1"}, "charges_stable_within_the_gap": {"HSE06": [1, 0, -1], "screened hybrid": [1, 0, -1]}, "charge_transition_levels": [{"transition": "(+1/0)", "from_the_vacuum_eV": {"HSE06": -5.68, "screened hybrid": -5.9, "r²SCAN+rVV10": -6.01, "rev-vdW-DF2": -5.98, "r²SCAN+rVV10 with spin–orbit coupling": -6.01}, "above_the_valence_band_eV": {"HSE06": 0.75, "screened hybrid": 1.05, "r²SCAN+rVV10": 0.26, "rev-vdW-DF2": 0.18, "r²SCAN+rVV10 with spin–orbit coupling": 0.23}, "below_the_conduction_band_eV": {"HSE06": 1.51, "screened hybrid": 2.13, "r²SCAN+rVV10": 1.81, "rev-vdW-DF2": 1.29, "r²SCAN+rVV10 with spin–orbit coupling": 1.82}}, {"transition": "(0/-1)", "from_the_vacuum_eV": {"HSE06": -5.37, "screened hybrid": -5.42, "r²SCAN+rVV10": -5.38, "rev-vdW-DF2": -5.4, "r²SCAN+rVV10 with spin–orbit coupling": -5.37}, "above_the_valence_band_eV": {"HSE06": 1.06, "screened hybrid": 1.52, "r²SCAN+rVV10": 0.89, "rev-vdW-DF2": 0.76, "r²SCAN+rVV10 with spin–orbit coupling": 0.87}, "below_the_conduction_band_eV": {"HSE06": 1.21, "screened hybrid": 1.65, "r²SCAN+rVV10": 1.18, "rev-vdW-DF2": 0.71, "r²SCAN+rVV10 with spin–orbit coupling": 1.18}}], "agreement_of_the_methods": "HSE06, r²SCAN+rVV10 and rev-vdW-DF2 agree on the sign of the formation energy from the elements, and span 0.21 eV, or 23% of the largest. HSE06, screened hybrid, r²SCAN+rVV10 and rev-vdW-DF2 agree on its charge at mid-gap, though a level lies close to there. From the vacuum, the 4 functionals' (+1/0) levels span 0.33 eV, or 15% of HSE06's gap. From the vacuum, the 4 functionals' (0/-1) levels span 0.05 eV, or 2% of HSE06's gap.", "states": [{"charge": 1, "method": "HSE06", "net_spin_μB": 0, "structure": "One Zn lies 1.03 Å outwards from a site of In, with 3 Se at 2.39 Å. From it, that site's other neighbours are 1 In at 4.79 Å.", "Bader_charges_e": ["Zn +0.80"], "one_electron_levels_in_the_gap_eV": {"HSE06": [], "r²SCAN+rVV10 with spin–orbit coupling": ["1.73 (×2): empty"]}, "charge_correction_eV": 0.7, "nearest_atoms": ["Zn 0.00 0.00 2.37", "Se 2.05 -1.18 2.67", "Se 0.00 2.37 2.67", "Se -2.05 -1.18 2.66", "In 0.00 0.00 -2.43", "In -2.05 3.49 1.44", "In -4.05 0.03 1.44", "In 2.05 3.49 1.44", "In 4.04 0.03 1.44", "In -2.00 -3.52 1.44", "In 1.99 -3.52 1.44"]}, {"charge": 0, "method": "HSE06", "net_spin_μB": 1, "structure": "One Zn lies 0.31 Å outwards from a site of In, with 3 Se at 2.44 Å and 1 In at 2.99 Å.", "largest_moments_μB": ["In 0.31", "Zn 0.12", "Se 0.11", "Se 0.11", "Se 0.11", "Se 0.06", "Se 0.06"], "Bader_charges_e": ["Zn +0.68"], "one_electron_levels_in_the_gap_eV": {"HSE06": ["0.24: up, filled, 62% on Se, 30% on In, 8% on Zn", "0.01 (×2): down, filled, 66% on Se, 34% on In", "1.22: down, empty, 51% on Se, 35% on In, 14% on Zn"], "r²SCAN+rVV10 with spin–orbit coupling": ["0.01 (×2): filled", "0.23: filled", "0.70: empty"]}, "nearest_atoms": ["Zn 0.00 0.00 1.73", "Se 0.00 2.30 2.54", "Se 1.99 -1.15 2.54", "Se -1.99 -1.15 2.54", "In 0.00 0.00 -1.27", "In 2.01 -3.52 1.41", "In 4.05 0.02 1.41", "In -4.05 0.02 1.41", "In -2.01 -3.52 1.41", "In -2.05 3.50 1.41", "In 2.05 3.50 1.41"], "next_states_found": [{"higher_by_eV": {"HSE06": 0.65}, "net_spin_μB": 1, "structure": "One In lies 1.96 Å outwards from a site of In, with 3 Se at 2.66 Å. One Zn lies 0.93 Å outwards from a site of In, with 3 Se at 2.39 Å. Those two sites are 2.80 Å apart, one above the other."}]}, {"charge": -1, "method": "HSE06", "net_spin_μB": 0, "structure": "One Zn lies 0.10 Å outwards from a site of In, with 3 Se at 2.52 Å and 1 In at 2.65 Å.", "Bader_charges_e": ["Zn +0.62"], "one_electron_levels_in_the_gap_eV": {"HSE06": ["0.11 (×2): filled, 65% on Se, 35% on In", "0.43: filled, 61% on Se, 28% on In, 11% on Zn"], "r²SCAN+rVV10 with spin–orbit coupling": ["0.11 (×4): filled", "0.45 (×2): filled"]}, "charge_correction_eV": 0.68, "nearest_atoms": ["Zn 0.00 0.00 1.53", "In 0.00 0.00 -1.12", "Se 0.00 2.26 2.65", "Se -1.95 -1.13 2.65", "Se 1.96 -1.13 2.65", "In -1.97 3.44 1.41", "In 1.97 3.44 1.41", "In -3.97 -0.02 1.41", "In 2.00 -3.43 1.41", "In -2.00 -3.43 1.42", "In 3.97 -0.02 1.41"]}], "run_times": ["r²SCAN+rVV10 single point in our DFT code (36 atoms): 12 s on 4 vCPUs (AMD EPYC).", "r²SCAN+rVV10 rough relaxations of the search, up to eight in turn, in our DFT code, 16 runs (36 atoms): 21 to 1,484 s each on 4 vCPUs (AMD EPYC, Intel Xeon).", "relaxations with a learned potential, and not DFT (36 atoms): 5 s on one shared H100.", "relaxations with the learned potential PET-MAD, and not DFT (36 atoms): 88 s on 16 vCPUs (AMD EPYC).", "r²SCAN+rVV10 single point in our DFT code, 5 runs (144 atoms): 64 to 123 s each on 16 vCPUs (AMD EPYC).", "r²SCAN+rVV10 relaxation in our DFT code, 5 runs (144 atoms): 86 to 753 s each on 16 vCPUs (AMD EPYC, Intel Xeon).", "HSE06 single point in our DFT code (144 atoms): 15 s on one H200.", "HSE06 relaxation in our DFT code (144 atoms): 18 s on one H100.", "HSE06 relaxation in our DFT code, 6 runs (144 atoms): 20 to 37 s each on one H200.", "HSE06 search for a lower electronic state in our DFT code, 2 runs (144 atoms): 58 to 65 s each on one H200.", "r²SCAN+rVV10 search for a lower electronic state in our DFT code, 2 runs (144 atoms): 170 to 320 s each on 16 vCPUs (AMD EPYC).", "screened hybrid single point in our DFT code (144 atoms): 53 s on one H200.", "screened hybrid single point with a search for a lower electronic state in our DFT code, 2 runs (144 atoms): 79 to 159 s each on one H100.", "rev-vdW-DF2 single point in our DFT code (144 atoms): 48 s on 16 vCPUs (AMD EPYC).", "rev-vdW-DF2 relaxation with a search for a lower electronic state in our DFT code, 3 runs (144 atoms): 90 to 215 s each on 16 vCPUs (AMD EPYC).", "r²SCAN+rVV10 spin–orbit single point in our DFT code (144 atoms): 18 s on one H200.", "r²SCAN+rVV10 spin–orbit single point with a search for a lower electronic state in our DFT code, 3 runs (144 atoms): 20 to 48 s each on one H200.", "HSE06 search for a lower electronic state in our DFT code (144 atoms): 47 s on one H100.", "r²SCAN+rVV10 search for a lower electronic state in our DFT code, in which at least one calculation stopped for want of memory (144 atoms): 129 s on 16 vCPUs (AMD EPYC).", "r²SCAN+rVV10 search for a lower electronic state in our DFT code (144 atoms): 21 s on one H200.", "screened hybrid single point with a search for a lower electronic state in our DFT code (144 atoms): 78 s on one H200."]}